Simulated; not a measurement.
{"material": "amorphous Si₆₃Al₂₁P₁₆ oxide", "family": "silicate glasses and oxynitrides", "design": {"base": "Si", "second": "P", "second_percent": 16, "third": "Al", "third_percent": 21, "fourth": null, "fourth_percent": 0, "nitrogen": 0}, "nominal_atomic_percent": {"Al": 7.06, "O": 66.39, "P": 5.38, "Si": 21.18}, "method": "One cell of this glass, which learned potentials quenched from the melt and DFT then relaxed. One cell's values scatter about the glass's. Springs kept the hot anions from pairing. So fast a quench leaves more disorder than a real glass has, and the composition may really crystallise or unmix. VASP then calculated the cells in r²SCAN+rVV10 at one k-point, without spin. A cell counts as relaxed if no force is over 0.15 eV/Å. A learned potential proposes how the ions follow a strain or a field, and directions in which it slides are pinned. That can leave one cell's modulus a fifth too high. The moduli are Voigt's averages, an upper bound. Neighbours are counted within 1.32 times the cation's usual distance to its three nearest anions, and their means are over the cations. The mean bond length averages each kind of bond's median. The formation energy is from the elements' crystals and molecules, whose runs had their own cutoff and k-meshes, with no correction. The electrons' responses are plain r²SCAN's. The spectrum is of independent electrons on a finer mesh, with the empty bands raised by HSE06's shift. Tauc's line is fitted where α is 30,000 to 200,000 per cm, and no gap is given where it ends well below the cells' lowest transitions. The index is at 633 nm, from ε∞ in a finite field, with that spectrum's dispersion.", "check_against_measurements": {"summary": "Against measurements on dense films and bulk glasses of oxides and oxynitrides, this method's mean error, and its root-mean-square error in a change, were: density 1% low and 5% (45 cases); Young's modulus 18% low and 21% (29 cases); index 1% high and 3% (34 cases); dielectric constant κ 3% low and 37% (76 cases); Tauc gap 13% low and 23% (31 cases, and 1 with no value). Over amorphous materials of all sorts, they were 1% high and 2% for 50 bond lengths, and 1% high and 13% for 53 coordination numbers. No formation energy or thermal conductivity was compared.", "properties": {"density": {"bar": "met", "least_change_taken_as_resolved": "12%"}, "Young's modulus": {"bar": "missed, with an error in a change of 21% (23% among films), against a bar of 11% and 64% for predicting no change", "least_change_taken_as_resolved": "26%"}, "refractive index": {"bar": "missed, with an error in a change of 4.1% among films, against a bar of 3.5% and 19% for predicting no change", "least_change_taken_as_resolved": "7%"}, "dielectric constant κ": {"bar": "missed, with an error in a change of 37% (45% among films), against a bar of 15% and 90% for predicting no change", "least_change_taken_as_resolved": "57%"}, "Tauc gap": {"bar": "missed, with an error in a change of 23%, against a bar of 9% and 39% for predicting no change", "least_change_taken_as_resolved": "26%"}, "mean bond length": {"bar": "missed, with an error in a change of 2.7% among films, against a bar of 2% and 22% for predicting no change", "least_change_taken_as_resolved": "4%"}, "mean coordination number": {"bar": "missed, with an error in a change of 13% (15% among films), against a bar of 10% and 69% for predicting no change", "least_change_taken_as_resolved": "17%"}}}, "atoms_in_the_cell": {"Al": 7, "O": 65, "P": 5, "Si": 21}, "density_g_per_cm3": 2.298, "youngs_modulus_gpa": 67.615, "mean_coordination": 4.03, "mean_bond_length_angstrom": 1.638, "formation_energy_ev_per_atom": -2.86, "bulk_modulus_gpa": 40.056, "shear_modulus_gpa": 27.741, "failures": [], "structure_from_the_learned_potential": {"cubic_cell_side_angstrom": 11.229, "positions_angstrom": {"Al": [[10.586, 10.907, 9.376], [3.674, 0.354, 5.218], [9.045, 2.425, 5.841], [3.164, 9.469, 11.186], [7.77, 6.363, 2.727], [3.224, 2.542, 7.838], [6.103, 6.972, 5.563]], "O": [[2.204, 8.244, 10.296], [10.566, 3.214, 2.38], [3.635, 1.652, 0.037], [2.539, 7.935, 5.791], [9.787, 1.1, 4.923], [10.781, 8.279, 1.648], [9.21, 5.38, 2.858], [2.294, 0.583, 9.423], [7.795, 1.29, 6.333], [6.926, 6.92, 7.065], [1.391, 8.417, 3.422], [5.853, 1.608, 2.239], [8.448, 3.145, 9.338], [6.76, 7.921, 11.039], [2.722, 1.027, 6.854], [8.849, 5.603, 8.298], [7.3, 5.715, 1.092], [4.227, 10.636, 10.31], [0.302, 0.198, 8.012], [9.077, 10.086, 6.311], [9.144, 0.572, 9.362], [6.993, 5.837, 4.308], [9.642, 7.21, 10.855], [3.652, 4.201, 10.574], [5.797, 7.173, 2.105], [5.627, 9.857, 2.837], [6.415, 8.477, 4.848], [10.172, 8.907, 4.225], [5.811, 3.265, 0.287], [7.985, 3.146, 1.907], [4.072, 8.603, 1.046], [5.196, 10.793, 5.364], [8.321, 8.089, 8.852], [8.324, 7.93, 2.226], [3.917, 8.083, 3.655], [0.958, 3.636, 0.122], [8.903, 9.372, 11.143], [2.13, 10.49, 0.94], [2.395, 9.765, 7.722], [4.093, 3.526, 6.787], [7.532, 1.412, 0.017], [4.789, 5.936, 6.054], [3.847, 1.692, 4.141], [3.844, 3.288, 2.018], [7.62, 10.774, 4.266], [11.2, 10.928, 11.067], [10.493, 9.12, 9.241], [1.473, 7.311, 8.1], [9.707, 3.505, 6.968], [5.722, 3.59, 3.869], [0.918, 1.408, 1.378], [8.409, 3.507, 4.41], [5.148, 6.038, 11.137], [2.604, 10.328, 4.678], [5.429, 4.866, 8.586], [1.399, 5.814, 10.066], [1.986, 3.378, 8.763], [0.257, 9.009, 6.456], [10.0, 2.222, 0.007], [10.799, 4.232, 9.232], [9.43, 7.473, 6.46], [4.427, 1.641, 8.91], [6.646, 4.114, 6.31], [3.569, 6.489, 9.133], [0.107, 10.588, 2.41]], "P": [[6.319, 6.781, 0.61], [2.145, 6.993, 9.449], [3.746, 0.806, 9.976], [0.765, 11.124, 1.106], [9.32, 8.445, 9.938]], "Si": [[4.213, 3.158, 0.456], [5.201, 4.666, 6.942], [1.861, 0.054, 7.888], [8.752, 1.827, 10.246], [6.201, 10.004, 4.385], [6.835, 2.32, 1.145], [1.045, 4.166, 9.8], [8.383, 6.969, 7.608], [9.122, 3.809, 2.828], [1.662, 8.514, 6.988], [9.415, 4.093, 8.418], [4.545, 5.347, 9.82], [8.549, 0.155, 5.449], [9.307, 8.146, 1.027], [4.854, 8.515, 2.409], [6.899, 4.235, 4.727], [11.213, 9.03, 3.006], [11.179, 2.681, 0.968], [2.649, 8.756, 4.381], [9.998, 8.862, 5.849], [4.773, 2.484, 3.142]]}}, "structure_relaxed_by_dft": {"cubic_cell_side_angstrom": 11.256, "positions_angstrom": {"Al": [[10.607, 10.934, 9.4], [3.674, 0.365, 5.239], [9.051, 2.428, 5.845], [3.16, 9.491, 11.212], [7.789, 6.371, 2.746], [3.236, 2.546, 7.856], [6.126, 6.986, 5.576]], "O": [[2.201, 8.253, 10.334], [10.588, 3.221, 2.373], [3.639, 1.656, 0.025], [2.555, 7.973, 5.802], [9.795, 1.108, 4.927], [10.801, 8.298, 1.658], [9.226, 5.387, 2.876], [2.282, 0.606, 9.441], [7.806, 1.292, 6.343], [6.953, 6.945, 7.076], [1.389, 8.458, 3.434], [5.876, 1.614, 2.252], [8.474, 3.164, 9.372], [6.803, 7.888, 11.06], [2.734, 1.027, 6.875], [8.878, 5.617, 8.307], [7.301, 5.708, 1.127], [4.201, 10.663, 10.324], [0.295, 0.197, 8.033], [9.118, 10.122, 6.331], [9.165, 0.574, 9.389], [7.008, 5.853, 4.32], [9.678, 7.226, 10.874], [3.666, 4.209, 10.607], [5.812, 7.199, 2.105], [5.652, 9.88, 2.841], [6.408, 8.492, 4.857], [10.2, 8.948, 4.238], [5.827, 3.258, 0.288], [8.002, 3.155, 1.917], [4.098, 8.634, 1.031], [5.194, 10.815, 5.37], [8.36, 8.104, 8.87], [8.347, 7.93, 2.226], [3.916, 8.131, 3.645], [0.96, 3.641, 0.109], [8.913, 9.378, 11.165], [2.123, 10.515, 0.934], [2.392, 9.795, 7.753], [4.119, 3.528, 6.816], [7.561, 1.418, 0.026], [4.812, 5.953, 6.075], [3.874, 1.697, 4.159], [3.862, 3.285, 2.021], [7.632, 10.789, 4.292], [11.223, 10.95, 11.088], [10.515, 9.148, 9.268], [1.511, 7.334, 8.124], [9.708, 3.5, 6.982], [5.739, 3.605, 3.877], [0.91, 1.406, 1.368], [8.421, 3.514, 4.42], [5.167, 6.038, 11.178], [2.602, 10.367, 4.7], [5.442, 4.891, 8.61], [1.401, 5.829, 10.079], [2.009, 3.394, 8.787], [0.26, 9.013, 6.48], [10.028, 2.224, 11.255], [10.835, 4.239, 9.228], [9.448, 7.499, 6.467], [4.426, 1.634, 8.928], [6.664, 4.131, 6.325], [3.58, 6.506, 9.19], [0.098, 10.614, 2.394]], "P": [[6.335, 6.777, 0.624], [2.155, 7.009, 9.481], [3.734, 0.809, 9.993], [0.762, 11.152, 1.094], [9.348, 8.463, 9.96]], "Si": [[4.225, 3.157, 0.456], [5.217, 4.677, 6.965], [1.857, 0.061, 7.906], [8.775, 1.834, 10.27], [6.206, 10.025, 4.398], [6.856, 2.321, 1.151], [1.049, 4.177, 9.815], [8.411, 6.987, 7.622], [9.144, 3.813, 2.834], [1.676, 8.538, 7.007], [9.437, 4.102, 8.434], [4.562, 5.356, 9.857], [8.567, 0.154, 5.465], [9.33, 8.156, 1.024], [4.867, 8.546, 2.402], [6.914, 4.246, 4.74], [11.236, 9.063, 3.01], [11.206, 2.689, 0.96], [2.652, 8.795, 4.389], [10.03, 8.89, 5.865], [4.791, 2.491, 3.151]]}}, "run_times": ["melt and quench on the learned potential PET-MAD-S 1.6 (with VASP's single points, to correct its pressure), 6 runs (96 to 98 atoms): 5,807 to 12,824 s each on 4 vCPUs (AMD EPYC).", "r²SCAN+rVV10 relaxation in VASP, 6 runs (96 to 98 atoms): 258 to 2,753 s each on 16 vCPUs (AMD EPYC, Intel Xeon).", "r²SCAN response to a field in VASP, 4 runs (96 to 98 atoms): 1,095 to 1,918 s each on 16 vCPUs (AMD EPYC, Intel Xeon).", "r²SCAN+rVV10 force constants in VASP, 4 runs (96 to 98 atoms): 519 to 702 s each on 16 vCPUs (AMD EPYC).", "r²SCAN+rVV10 elastic constants in VASP, 6 runs (96 to 98 atoms): 699 to 1,317 s each on 16 vCPUs (AMD EPYC, Intel Xeon).", "HSE06 levels in VASP, 4 runs (96 to 98 atoms): 149 to 247 s each on 16 vCPUs (AMD EPYC, Intel Xeon).", "r²SCAN optical spectrum in VASP, 4 runs (96 to 98 atoms): 398 to 688 s each on 16 vCPUs (AMD EPYC, Intel Xeon).", "r²SCAN response to a field in VASP (again, by damped steps, as the Born charges had missed their sum rule) (98 atoms): 3,136 s on 16 vCPUs (AMD EPYC)."]}